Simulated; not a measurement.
{"formula": "Cs2Au2P2S6", "space_group": "C2/m", "property": "band gap", "method": {"name": "HSE06, without phonons or spin–orbit coupling, but for the values that name the coupling", "program": "dft", "known_error": "In our tests on 150 semiconductors to which it gave 1 to 4 eV, HSE06 missed the measured gap by 0.3 eV on average, and was up to about 1 eV too narrow in ionic ones."}, "notes": ["The change that spin–orbit coupling makes to the gap is from HSE06 made self-consistent with it.", "In our tests on 16 gaps under 4 eV, HSE06 with the coupling was 0.2 eV narrower than measured on average, and it can be 1 eV narrower in an ionic crystal.", "Coordinates of k are in the reciprocal axes of the conventional cell."], "structure": {"cell": {"a": 12.505, "b": 7.084, "c": 7.908, "beta": 112.01}, "sites": [["Cs", "4i", 0.2063, 0, 0.732], ["Au", "4g", 0, 0.2545, 0], ["P", "4i", 0.4708, 0, 0.3462], ["S", "4i", 0.3007, 0, 0.2289], ["S", "8j", 0.0528, 0.2568, 0.3112]], "relaxed_in": "r²SCAN+rVV10", "starting_structure": "a calculated one, made by putting other elements into a structure from the Materials Project or the Crystallography Open Database and relaxing it with the learned potential PET-OMat"}, "values": {"band_gap_eV": 2.72, "gap_type": "direct", "valence_top_at": "zone-boundary point k = (0, 0, 0.5)", "conduction_bottom_at": "zone-boundary point k = (0, 0, 0.5)", "least_direct_gap_eV": 2.72, "band_gap_with_spin_orbit_eV": 2.66, "least_direct_gap_with_spin_orbit_eV": 2.66}, "ground_state": {"method": "r²SCAN+rVV10", "program": "dft", "energy_above_hull_meV_per_atom": 0, "band_gap_eV": 2.04, "band_gap_with_spin_orbit_eV": 1.99, "magnetic_order": "none"}, "run_times": {"this_property": ["HSE06 single point with band energies, 2 runs (12 atoms): 17 s (15 k-points, bands at 1 k-point) and 19 s (30 k-points, bands at 4 k-points) on 16 vCPUs (Intel Xeon).", "HSE06+SOC single point with band energies (12 atoms, 15 k-points, bands at 1 k-point): 1.8 min on 16 vCPUs (Intel Xeon).", "Together these used 39 vCPU-minutes."]}}